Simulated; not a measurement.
{"formula": "CoIrS4", "space_group": "P2_1/c", "property": "band gap", "method": {"name": "HSE06, without phonons or spin–orbit coupling", "program": "dft", "known_error": "In our tests HSE06 left no gap in two magnets that are measured to have one of about 1 eV or more."}, "notes": ["The calculation keeps the crystal's symmetry, so it could miss a gap that needs orbitals or charges to order, or atoms to pair.", "The remaining notes are on the crystal's structure and ground state.", "Without a U, r²SCAN can turn an insulating sulfide or selenide with moments into a metal, as r²SCAN did GaV₄S₈ in our tests, though most such metals had no gap in HSE06 either.", "r²SCAN can give a metal moments that are too large, or that the real one lacks, and can choose the wrong order."], "structure": {"cell": {"a": 5.655, "b": 5.635, "c": 5.634, "beta": 89.89}, "sites": [["Co", "2a", 0, 0, 0], ["Ir", "2d", 0.5, 0, 0.5], ["S", "4e", 0.1072, 0.11, 0.389], ["S", "4e", 0.3836, 0.613, 0.3871]], "relaxed_in": "r²SCAN", "starting_structure": "a calculated one from the Alexandria database"}, "values": {"band_gap_eV": 0.0}, "ground_state": {"method": "r²SCAN", "program": "dft", "energy_above_hull_meV_per_atom": 20, "band_gap_eV": 0.0, "band_gap_with_spin_orbit_eV": 0.0, "magnetic_order": "ferromagnetic"}, "notes_on_the_results": {"notes": ["It isn't counted as a half-metal in HSE06: the majority spin has a gap of 0.08 eV, but the Fermi level lies at or beyond its lower edge."]}, "run_times": {"this_property": ["HSE06 single point with band energies, 2 runs (12 atoms, 90 k-points, bands at 8 k-points, spin-polarised): 75 to 79 s each on 16 vCPUs (AMD EPYC).", "PBEsol+U single point, 2 runs (12 atoms, 3×3×3 k-mesh, spin-polarised): 7 s each on 4 vCPUs (AMD EPYC).", "PBEsol+U search for the lowest filling of the orbitals (12 atoms, 3×3×3 k-mesh, spin-polarised, light settings): 10 s on 4 vCPUs (AMD EPYC).", "Together these used 43 vCPU-minutes."]}}